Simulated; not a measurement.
{"formula": "SnS2", "space_group": "P-3m1", "property": "Bader charges", "method": {"name": "r²SCAN+rVV10, with Bader's analysis of the density", "program": "our DFT code", "known_error": "In our tests on over 100 crystals, our DFT code's and VASP's mean charges of an element differed by 0.01 e in the median, and by about 0.3 e at most, in perchlorates, where our DFT code's match a calculation with all the electrons."}, "notes": ["A Bader charge is not an oxidation state: in a salt it's usually smaller, and in an alloy it also counts how the atoms share the space.", "Our own script averages the atoms' charges, and gives any maximum of the density on a bond between two like atoms of a non-metal or metalloid to those atoms.", "The values leave out spin–orbit coupling.", "The remaining notes are on the crystal's structure and ground state.", "The gap in r²SCAN+rVV10 is typically 20 to 30% too narrow, by our tests."], "values": {"mean_charges_e": {"Sn": 1.69, "S": -0.84}, "mean_basin_volumes_Å3": {"Sn": 14.4, "S": 27.4}}, "structure": {"cell": {"a": 3.661, "c": 5.965}, "sites": [["Sn", "1a", 0, 0, 0], ["S", "2d", "1/3", "2/3", 0.2455]], "relaxed_in": "r²SCAN+rVV10", "starting_structure": "a measured one from the Crystallography Open Database"}, "ground_state": {"method": "r²SCAN+rVV10", "program": "our DFT code", "energy_above_hull_meV_per_atom": 0, "magnetic_order": "none"}, "run_times": {"this_property": ["Our DFT code, r²SCAN+rVV10 single point with Bader charges (3 atoms, 700 k-points): 5 s on 4 vCPUs (AMD EPYC)."]}}